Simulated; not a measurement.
{"formula": "Y3CuS", "space_group": "Pnma", "property": "relaxed structure and formation energy", "method": {"name": "r²SCAN", "program": "dft", "known_error": "On compounds other than oxides and halides in our tests, it missed measured formation enthalpies by 0.06 eV per atom and volumes by 1.6% on average. Its competing phases and elements may have used any of our builds. Put on one zero, their energies agreed within 0.13 meV per atom in nine of ten, but about one magnetic run in fifty ended in another state."}, "notes": ["A learned potential took the relaxation's first steps, and DFT finished it. No distortion of lower symmetry was looked for, except any that an order of spins or orbitals brings, so the crystal may be unstable against one.", "The hull is built from a list of measured and predicted phases of these elements, in the same method. Most of those were relaxed by a learned potential and then loosely by DFT, which in a few left the potential's cell as it was.", "In our tests the cohesive energies of 22 transition metals missed by 0.4 eV per atom on average, and a compound carries its elements' errors in proportion.", "The states at the Fermi level are averaged over about 0.1 eV.", "A label such as Y1 counts that element's sites, in the structure's order.", "The formation energy is relative to hcp Y (ferromagnetic in r²SCAN, unlike the real metal; the moments lower that metal by about 40 meV per Y atom), fcc Cu and orthorhombic S₈.", "Our list of phases has no other structure of this formula, so none was compared."], "structure": {"cell": {"a": 8.867, "b": 3.785, "c": 14.55}, "sites": [["Y", "4c", 0.0061, 0.25, 0.1114], ["Y", "4c", 0.1595, 0.25, 0.5566], ["Y", "4c", 0.325, 0.25, 0.791], ["Cu", "4c", 0.3976, 0.25, 0.1997], ["S", "4c", 0.1836, 0.25, 0.9577]], "relaxed_in": "r²SCAN", "before_relaxation": {"source": "a calculated one from the Alexandria database", "space_group": "Pnma", "cell": {"a": 8.851, "b": 3.788, "c": 14.634}, "sites": [["Y", "4c", 0.008, 0.25, 0.1107], ["Y", "4c", 0.1585, 0.25, 0.5545], ["Y", "4c", 0.3244, 0.25, 0.7911], ["Cu", "4c", 0.3984, 0.25, 0.199], ["S", "4c", 0.1836, 0.25, 0.9568]]}}, "values": {"formation_energy_eV_per_atom": -0.963, "energy_above_hull_meV_per_atom": 59, "cohesive_energy_eV_per_atom": 4.81, "band_gap_eV": 0.0, "states_at_fermi_level_per_eV_per_atom": 0.45, "unenhanced_sommerfeld_coefficient_mJ_per_K2_per_mol_of_atoms": 1.06, "density_g_per_cm3": 4.93, "volume_Å3_per_atom": 24.42, "magnetic_order": "none", "dimensions_of_bonding": 3, "is_polar": false, "nearest_neighbours_Å": {"Y–S": 2.72, "Y–Cu": 2.86}, "neighbours": {"Y1": "3 S (2 at 2.72 and 1 at 2.73 Å), 2 Cu at 2.91 and 3.70 Å and 4 Y (2 at 3.56 and 2 at 3.61 Å)", "Y2": "2 S at 2.75 Å, 2 Cu at 2.86 Å and 8 Y at 3.61 to 3.79 Å", "Y3": "1 S at 2.73 Å, 4 Cu (2 at 3.04 and 2 at 3.11 Å) and 2 Y at 3.56 Å", "Cu": "8 Y (7 at 2.86 to 3.11 and 1 at 3.70 Å)", "S": "6 Y (2 at 2.72, 2 at 2.73 and 2 at 2.75 Å) [SY₆ octahedron, angles 82 to 103°]"}, "shortest_distances_of_other_pairs_Å": {"Cu–Cu": 3.79}, "lowest_mixture_of_other_formulas": [{"formula": "Y2CuS", "space_group": "Cmcm", "share_of_atoms": 0.8, "formation_energy_eV_per_atom": -1.278, "structure_is_from": "Alexandria"}, {"formula": "Y", "share_of_atoms": 0.2}], "energy_above_that_mixture_meV_per_atom": 59}, "notes_on_the_results": {"notes": ["Through its 3 S, Y1 shares edges with 3 Y, and corners with 9 Y (Y–S–Y 82 to 172°). Through its 2 S, Y2 shares an edge with 1 Y, and corners with 8 Y (Y–S–Y 82 to 169°). Through its 1 S, Y3 shares corners with 5 Y (Y–S–Y 87 to 172°). That count leaves out Cu.", "The relaxed crystal is itself among the listed phases, one from Alexandria.", "No lower state came from starting with parallel or opposed spins. The first, coarse run had moments, which died in the relaxation."]}, "run_times": {"relaxation_and_ground_state": ["The learned potential PET-MAD, first guess at the structure, which DFT may not use (20 atoms): 8 s on 4 vCPUs (AMD EPYC).", "r²SCAN single point, 10 runs (20 atoms): from 14 s (72 k-points, light settings) to 2.4 min (72 k-points, spin-polarised, light settings) on 4 vCPUs, summing to 12 min.", "r²SCAN single point (20 atoms, 72 k-points, spin-polarised, light settings): 3 s on one H100 GPU.", "r²SCAN relaxation (20 atoms, 84 k-points, spin-polarised, 5 steps): 5 s on one H100 GPU.", "r²SCAN relaxation (20 atoms, 84 k-points, spin-polarised, 5 steps): 36 s on 16 vCPUs (AMD EPYC).", "r²SCAN single point with band energies (20 atoms, 96 k-points, bands at 128 k-points): 3 s on one H100 GPU.", "Together these used 57 vCPU-minutes and 12 s of an H100."]}}